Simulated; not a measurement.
{"formula": "Cs2SrPa2O7", "space_group": "I4/mmm", "property": "electric field gradients and quadrupole couplings", "method": {"name": "r²SCAN", "program": "dft", "known_error": "In our tests on 74 crystals, 83 quadrupole couplings of various elements lay typically 10% from the measured ones, and within 25% four times in five, though small ones can be far off."}, "notes": ["The gradients are for atoms at rest. Vzz is the tensor's principal value of largest size. A coupling is the size of eQVzz/h, for the isotope's tabulated quadrupole moment Q (Stone, IAEA, INDC(NDS)-0833, 2021). A site's number counts its element's sites in the structure's order. The gradients are calculated with harder PAW data than usual, which can change the gradients at elements other than Pa by about a tenth.", "Spin–orbit coupling is left out, which can move the gradients at and beside Pa. In our tests it moved some heavy elements' by next to nothing, and Bi's in Bi₂Se₃ by over half.", "The remaining notes are on the crystal's structure and ground state.", "Few compounds of Pa have been made, so a missing competing phase is likelier than usual.", "Where empty 5f levels set the gap, that in r²SCAN can be far narrower than a hybrid functional's, and we haven't tested it against measurement.", "With spin–orbit coupling a gap in r²SCAN is usually too narrow, so it needn't be nearer the real one than the gap without."], "values": {"sites": {"Cs": {"Vzz_1e21_V_per_m2": 3.04, "asymmetry": 0.0, "isotope": "133Cs", "quadrupole_coupling_size_MHz": 0.252, "highest_NQR_line_MHz": 0.054}, "Sr": {"Vzz_1e21_V_per_m2": -0.32, "asymmetry": 0.0, "isotope": "87Sr", "quadrupole_coupling_size_MHz": 2.38, "highest_NQR_line_MHz": 0.397}, "Pa": {"Vzz_1e21_V_per_m2": -5.49, "asymmetry": 0.0, "Vzz_axis": "along c (towards a neighbouring O)"}, "O1": {"Vzz_1e21_V_per_m2": 0.62, "asymmetry": 0.0, "isotope": "17O", "quadrupole_coupling_size_MHz": 0.383, "highest_NQR_line_MHz": 0.115}, "O2": {"Vzz_1e21_V_per_m2": -1.72, "asymmetry": 0.0, "isotope": "17O", "quadrupole_coupling_size_MHz": 1.06, "highest_NQR_line_MHz": 0.319}, "O3": {"Vzz_1e21_V_per_m2": 1.57, "asymmetry": 0.56, "isotope": "17O", "quadrupole_coupling_size_MHz": 0.97, "highest_NQR_line_MHz": 0.276}}}, "structure": {"cell": {"a": 4.405, "c": 23.839}, "sites": [["Cs", "4e", 0, 0, 0.194], ["Sr", "2a", 0, 0, 0], ["Pa", "4e", 0, 0, 0.4091], ["O", "2b", 0, 0, 0.5], ["O", "4e", 0, 0, 0.324], ["O", "8g", 0, 0.5, 0.0782]], "relaxed_in": "r²SCAN", "starting_structure": "a calculated one from the Alexandria database"}, "ground_state": {"method": "r²SCAN", "program": "dft", "energy_above_hull_meV_per_atom": 0, "magnetic_order": "none"}, "run_times": {"this_property": ["r²SCAN single point with electric field gradients (12 atoms, 243 k-points, 800 eV cutoff): 2.4 min on 4 vCPUs (Intel Xeon)."]}}